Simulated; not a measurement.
{"formula": "HgGeSe", "space_group": "Pmn2_1", "property": "surface energy and band edges", "of": {"face": "(0 1 0)", "terminations": ["Ge, with Se at 0.22 Å beneath it as cut", "Hg, with Hg at 0.42 Å beneath it as cut"]}, "method": {"name": "r²SCAN+rVV10 on a slab, with HSE06 for the band edges that are marked so", "program": "dft", "known_error": "In our tests on ten faces, ionisation energies were on average 0.4 eV off in HSE06 and 0.8 in r²SCAN, and up to 1.1 and 1.7 too low (MgO), and seven faces' affinities 0.3 and 0.4 eV off on average, and up to 0.9 and 1.2; the surface energy is untested."}, "notes": ["The cut breaks 4.7 Hg–Se (3.39 Å) bonds per nm², besides 9.5 Hg–Ge (3.24 Å) contacts, for the two new faces together.", "The slab's two sides differ, so its energy and stress are their means, and any pair of numbers is in the order of the terminations.", "The slab is bare and stoichiometric. A learned potential (PET-OMat) chose its cut and starting positions, from which r²SCAN+rVV10 relaxed it, with its middle held. A reconstruction may have been missed.", "The values leave out spin–orbit coupling."], "caution": "The crystal's structure or ground state is in some doubt; see the notes after the results.", "structure": {"cell": {"a": 3.644, "b": 7.457, "c": 5.806}, "sites": [["Hg", "2a", 0, 0.0284, 0], ["Ge", "2a", 0, 0.6318, 0.353], ["Se", "2a", 0, 0.6026, 0.7954]], "relaxed_in": "r²SCAN+rVV10", "starting_structure": "a calculated one from the Alexandria database", "slab": {"atoms": 18, "thickness_A": 22.4, "surface_cell": {"a": 3.64, "b": 5.81, "gamma": 90.0}}}, "values": {"mean_surface_energy_J_per_m2": 0.25, "ionisation_energy_eV": [4.85, 4.87], "electron_affinity_eV": [4.42, 4.43], "ionisation_energy_hse06_eV": [4.88, 4.81], "electron_affinity_hse06_eV": [4.34, 4.27], "mean_tensile_surface_stress_averaged_over_directions_N_per_m": 0.3, "outer_atoms_move_out_from_slab_middle_A": [{"Ge": -0.04}, {"Hg": 0.08}]}, "ground_state": {"method": "r²SCAN+rVV10", "program": "dft", "energy_above_hull_meV_per_atom": 83, "magnetic_order": "none"}, "notes_on_the_results": {"notes": ["Another cut of this face gives 0.35 J/m².", "The remaining notes are on the crystal's structure and ground state.", "The crystal's relaxation moved far from the starting structure.", "Another structure of this formula, one from Alexandria in space group P2_1/m, lies 12 meV per atom below the crystal.", "In r²SCAN+rVV10, a gap as narrow as this crystal's is often half the real one, or less."]}, "run_times": {"this_property": ["The learned potential PET-OMat, first guess at the structure, which DFT may not use (6 atoms): 15 s on 4 vCPUs (AMD EPYC).", "The learned potential PET-OMat, screening and relaxations of candidate slabs, 5 runs (at most 128 atoms): from 44 s (1 face) to 4.3 min (12 faces) on 16 vCPUs (AMD EPYC), summing to 7.8 min.", "r²SCAN+rVV10 single point, 22 runs: from 10 s (18 atoms, 40 k-points, cell with vacuum) to 4.0 min (42 atoms, 60 k-points, cell with vacuum) on 16 vCPUs, summing to 28 min.", "r²SCAN+rVV10 single point, 10 runs: from 15 s (12 atoms, 15 k-points, cell with vacuum) to 49 s (18 atoms, 40 k-points, cell with vacuum) on 4 vCPUs (Intel Xeon), summing to 4.4 min.", "r²SCAN+rVV10 relaxation in a fixed cell, 4 runs (28 k-points, cell with vacuum): from 14 s (12 atoms, 7 steps) to 28 s (18 atoms, 4 steps) on 16 vCPUs, summing to 83 s.", "r²SCAN+rVV10 single point with band energies, 2 runs (18 atoms, 40 k-points, bands at 33 k-points, cell with vacuum): 17 to 40 s each on 16 vCPUs.", "r²SCAN+rVV10 single point with band energies, 2 runs (6 atoms, bands at 1 k-point): 12 s (108 k-points) and 13 s (128 k-points) on 4 vCPUs (Intel Xeon).", "HSE06 single point with band energies (6 atoms, 108 k-points, bands at 6 k-points): 49 s on 16 vCPUs (Intel Xeon).", "HSE06 single point, 2 runs (12 atoms, 15 k-points, cell with vacuum): 16 to 40 s each on 16 vCPUs.", "Together these used 11 vCPU-hours.", "These runs were for 10 cuts of its faces together."]}}